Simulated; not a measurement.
{"formula": "GaAs", "crystal": "GaAs", "space_group": "F-43m", "property": "how much a point defect lowers the lattice thermal conductivity", "of": {"defect": "P on Ga's site", "site": "4a (0, 0, 0)", "charge": 2, "unpaired_electrons": 0, "guest's_distance_from_that_site_in_r²SCAN_Å": 0.0, "masses_amu": {"P": 31.0, "Ga": 69.7}, "1e20_per_cm3_as_percent_of_the_atoms": 0.23}, "series": ["Defects on Ga's site in GaAs, at a charge of +2, as scatterers of heat", "P on Ga's site in GaAs, at each charge, as a scatterer of heat", "P on Ga's site in different crystals, at a charge of +2, as a scatterer of heat"], "method": {"programs": "VASP 6.6.1 for the forces, phono3py 4.13 for three-phonon scattering and the Boltzmann equation, FourPhonon 1.3 for four-phonon scattering, and our own scripts for the sum over the three lowest branches, isotope scattering (by Tamura's formula), relaxations, force constants and T-matrix", "steps": ["The defect's spin and starting structure were taken from a separate search of ours in VASP, among several structures. By that search's energies in r²SCAN, set against HSE06's band edges, this is its stable charge for Fermi levels from 0 to 0.54 eV above the valence-band top, in a gap of 1.36 eV.", "It was relaxed in r²SCAN in supercells of 64 and 216 sites, and from r²SCAN's structure in HSE06 and in PBEsol in 64, each at that method's own lattice constants, in a uniform background charge. Since one k-point can distort a defect in the small supercell, r²SCAN relaxed it there with 4 symmetric ones, and the force that one alone then leaves was taken out of the other two methods' relaxations. Its distances and stretching constants are given for the large supercell in r²SCAN, and for the small one in the other two.", "In each of those, force constants were calculated for the guest and its first neighbours, and for any far-moved or spin-bearing atoms and their neighbours, by moves of ±0.02 Å, with symmetry used for equivalent atoms. In r²SCAN's small supercell that was done for the nearest 17 atoms, out to about the second neighbours, and every method takes the outer ones' part from there. HSE06 and PBEsol take the change from the small supercell to the large one from r²SCAN. Further out, to about 11 Å, the change in the force constants comes from the defect's strain and the pure crystal's third-order constants.", "Each phonon's rate of scattering is the T-matrix's, which holds to all orders for one defect in an endless crystal (after Mingo and others, 2010). It's averaged over the defect's orientations, multiplied by the concentration, and added to the phonon's other rates. A rate that is given for a frequency is a weighted mean over the phonons within about 12% of it, each scaled to it as the fourth power (or within about 20% and as the square, for the pure crystal's). So near a sharp resonance it can be far from the rate at that very frequency. Mass and bonds interfere, so their separate parts don't add up to the whole. A resonance here is a frequency at which one scattering channel's phase shift rises through an odd multiple of π/2, where that channel scatters as strongly as it can. It may be sharp or very broad, and is counted only if the shift goes on by at least 0.1π before it falls back. The shifts are found with the crystal's spectrum smoothed over about 0.2% of its highest frequency, so a resonance that needs a sharper feature of that spectrum, such as a flat band's edge, isn't counted. In 200 tests on coarser grids of frequencies and wavevectors, 96% gave the same result within 3%. In the others the lowest resonance moved by up to 60%, or was found on only one grid.", "The pure crystal was relaxed in each method, at 0 K and with no thermal expansion. HSE06's was relaxed in r²SCAN with the hybrid's change in the forces and stress added, as found in a supercell of 64 atoms.", "Its harmonic force constants come from moving each atom by ±0.02 Å, in r²SCAN in a supercell of 216 atoms. HSE06's and PBEsol's are those, plus the method's own difference from r²SCAN in 64 atoms. Each supercell has one k-point, away from Γ, and a cutoff of 420 eV. The host's Ga has its d shell in the PAW core. The dipoles' long-range part has VASP's Born charges in PBEsol, and the electronic permittivity in r²SCAN from our DFT code. It's multiplied by 1.01 in HSE06 and 0.88 in PBEsol, as fitted to their distant force constants.", "Its third- and fourth-order constants were fitted to the forces in small, randomly shaken supercells, in r²SCAN and in PBEsol. HSE06 has no fit of its own. It takes r²SCAN's, with the third order multiplied by 1.03, the ratio of the two methods' cubic forces in one shaken supercell.", "The conductivity is the lattice's alone, with three-phonon, four-phonon and natural isotope scattering, and is a mean over directions unless one is named. Relaxation times were summed over a mesh of 29,791 wavevectors, except in the three lowest branches, which our own script summed over 6,000 distinct ones that crowd towards Γ. There the three- and four-phonon rates are interpolated, with the three-phonon ones near Γ calculated on meshes two and four times as fine. For longer waves than were calculated, both are taken to fall as the square of the frequency. What the full solution of the Boltzmann equation adds to the relaxation times' result was taken from a mesh of 9,261 wavevectors, and the tunnelling between branches was added."], "known_error": "This method missed our pass mark against measurements at 300 K. For 11 impurities that give few free carriers, r²SCAN's added thermal resistivity is typically off by a factor of 1.6, either way, where the mark was 1.5. The worst three are off by 2.5 to 3, and the conductivity itself typically by 22%. Of 21 pairs of their samples that differ clearly, 15 are in the right order. A twelfth impurity gave no result. It's much worse for dopants that give free carriers. For five in Si, 3C-SiC and GaN, the measured added resistivity is typically four times r²SCAN's, and can be far more, probably because the carriers' own scattering is left out. So these values aren't those of a crystal with that many free carriers. The change in the force constants is cut off beyond the nearest atoms, in every method alike. Against r²SCAN's own forces for a frozen sound wave, on ten dopants, that put the bonds' part of the scattering off by about 10% in the middle of the acoustic band, and by a typical factor of 1.5 (2.7 at worst) at the lowest frequencies tested, either way. Against published calculations of 12 defects, r²SCAN's added resistivity is within 40% for nine. For three shallow dopants it's about two to four times smaller than theirs, which we haven't explained."}, "results": {"r²SCAN": {"mean_conductivity_at_300_K_without_free_carriers_W_per_m_K": {"pure": 43.2, "1e17 per cm³": 43.1, "1e18 per cm³": 43.0, "1e19 per cm³": 41.4, "1e20 per cm³": 33.0, "1e21 per cm³": 18.8}, "defects_per_cm3_that_lower_it_by": {"a tenth": 2.8e+19, "half": 6.2e+20}, "with_1e20_defects_per_cm3": {"fall_at_300_K_percent": 24, "added_thermal_resistivity_at_300_K_m_K_per_kW": 7.2, "conductivity_at_300_K_with_part_of_the_scattering_W_per_m_K": {"the change of mass alone": 38.7, "the change of the bonds alone": 34.8}, "other_conductivities_W_per_m_K": {"at 200 K": {"pure": 70.5, "with_defects": 49.2}, "at 400 K": {"pure": 30.7, "with_defects": 24.9}, "at 600 K": {"pure": 19.0, "with_defects": 16.5}, "with boundaries that limit free paths to 20 nm, at 300 K": {"pure": 7.19, "with_defects": 5.79}, "with boundaries that limit free paths to 100 nm, at 300 K": {"pure": 16.6, "with_defects": 12.1}, "with boundaries that limit free paths to 1000 nm, at 300 K": {"pure": 31.2, "with_defects": 22.6}}, "below_which_half_of_the_heat_is_carried_by_relaxation_times_at_300_K": {"frequency_THz": {"pure": 1.8}, "free_path_nm": {"pure": 190}}, "mean_scattering_rates_of_phonons_at_300_K_per_ns": {"0.5 THz": {"by_the_defects": 0.0076, "by_their_mass_alone": 0.0033, "by_their_bonds_alone": 0.0042, "in_the_pure_crystal": 2.2}, "1 THz": {"by_the_defects": 0.13, "by_their_mass_alone": 0.061, "by_their_bonds_alone": 0.074, "in_the_pure_crystal": 4.8}, "1.5 THz": {"by_the_defects": 1.1, "by_their_mass_alone": 0.41, "by_their_bonds_alone": 0.71, "in_the_pure_crystal": 9.0}, "2 THz": {"by_the_defects": 14, "by_their_mass_alone": 2.6, "by_their_bonds_alone": 12, "in_the_pure_crystal": 30}, "3 THz": {"by_the_defects": 57, "by_their_mass_alone": 18, "by_their_bonds_alone": 31, "in_the_pure_crystal": 49}, "4 THz": {"by_the_defects": 5.0, "by_their_mass_alone": 3.5, "by_their_bonds_alone": 11, "in_the_pure_crystal": 85}}}, "lowest_resonance": {"frequency_THz": 3.5}, "the_guest's_neighbours": [{"to": "4 As", "distance_Å": 2.39, "stretching_constant_eV_per_Å2": 4.6}], "Ga's_neighbours_in_the_pure_crystal": [{"to": "4 As", "distance_Å": 2.46, "stretching_constant_eV_per_Å2": 5.9}], "principal_stiffnesses_against_moving_that_atom_alone_eV_per_Å2": {"P": [10.9, 10.9, 10.9], "Ga in the pure crystal": [9.6, 9.6, 9.6]}}, "HSE06": {"mean_conductivity_at_300_K_without_free_carriers_W_per_m_K": {"pure": 46.9, "1e17 per cm³": 46.9, "1e18 per cm³": 46.7, "1e19 per cm³": 44.9, "1e20 per cm³": 35.6, "1e21 per cm³": 20.0}, "defects_per_cm3_that_lower_it_by": {"a tenth": 2.7e+19, "half": 5.9e+20}, "with_1e20_defects_per_cm3": {"fall_at_300_K_percent": 24, "added_thermal_resistivity_at_300_K_m_K_per_kW": 6.8, "conductivity_at_300_K_with_part_of_the_scattering_W_per_m_K": {"the change of mass alone": 41.9, "the change of the bonds alone": 37.6}, "other_conductivities_W_per_m_K": {"at 200 K": {"pure": 76.5, "with_defects": 53.0}, "at 400 K": {"pure": 33.4, "with_defects": 26.9}, "at 600 K": {"pure": 20.8, "with_defects": 18.0}, "with boundaries that limit free paths to 20 nm, at 300 K": {"pure": 7.42, "with_defects": 5.96}, "with boundaries that limit free paths to 100 nm, at 300 K": {"pure": 17.3, "with_defects": 12.6}, "with boundaries that limit free paths to 1000 nm, at 300 K": {"pure": 33.3, "with_defects": 24.0}}, "below_which_half_of_the_heat_is_carried_by_relaxation_times_at_300_K": {"frequency_THz": {"pure": 1.8}, "free_path_nm": {"pure": 220}}, "mean_scattering_rates_of_phonons_at_300_K_per_ns": {"0.5 THz": {"by_the_defects": 0.0071, "by_their_mass_alone": 0.0032, "by_their_bonds_alone": 0.0039, "in_the_pure_crystal": 1.9}, "1 THz": {"by_the_defects": 0.13, "by_their_mass_alone": 0.057, "by_their_bonds_alone": 0.069, "in_the_pure_crystal": 4.4}, "1.5 THz": {"by_the_defects": 0.98, "by_their_mass_alone": 0.37, "by_their_bonds_alone": 0.62, "in_the_pure_crystal": 7.9}, "2 THz": {"by_the_defects": 12, "by_their_mass_alone": 2.3, "by_their_bonds_alone": 10, "in_the_pure_crystal": 27}, "3 THz": {"by_the_defects": 59, "by_their_mass_alone": 18, "by_their_bonds_alone": 34, "in_the_pure_crystal": 50}}}, "lowest_resonance": {"frequency_THz": 3.6}, "the_guest's_neighbours": [{"to": "4 As", "distance_Å": 2.38, "stretching_constant_eV_per_Å2": 5.3}], "Ga's_neighbours_in_the_pure_crystal": [{"to": "4 As", "distance_Å": 2.45, "stretching_constant_eV_per_Å2": 6.1}], "principal_stiffnesses_against_moving_that_atom_alone_eV_per_Å2": {"P": [12.0, 12.0, 12.0], "Ga in the pure crystal": [10.0, 10.0, 10.0]}}, "PBEsol": {"mean_conductivity_at_300_K_without_free_carriers_W_per_m_K": {"pure": 36.9, "1e17 per cm³": 36.9, "1e18 per cm³": 36.8, "1e19 per cm³": 35.7, "1e20 per cm³": 29.3, "1e21 per cm³": 17.6}, "defects_per_cm3_that_lower_it_by": {"a tenth": 3.5e+19, "half": 8.3e+20}, "with_1e20_defects_per_cm3": {"fall_at_300_K_percent": 21, "added_thermal_resistivity_at_300_K_m_K_per_kW": 7.1, "conductivity_at_300_K_with_part_of_the_scattering_W_per_m_K": {"the change of mass alone": 33.9, "the change of the bonds alone": 30.5}, "other_conductivities_W_per_m_K": {"at 200 K": {"pure": 61.0, "with_defects": 44.3}, "at 400 K": {"pure": 26.2, "with_defects": 21.9}, "at 600 K": {"pure": 16.1, "with_defects": 14.3}, "with boundaries that limit free paths to 20 nm, at 300 K": {"pure": 6.14, "with_defects": 5.05}, "with boundaries that limit free paths to 100 nm, at 300 K": {"pure": 13.6, "with_defects": 10.4}, "with boundaries that limit free paths to 1000 nm, at 300 K": {"pure": 25.8, "with_defects": 19.5}}, "below_which_half_of_the_heat_is_carried_by_relaxation_times_at_300_K": {"frequency_THz": {"pure": 1.6}, "free_path_nm": {"pure": 250}}, "mean_scattering_rates_of_phonons_at_300_K_per_ns": {"0.5 THz": {"by_the_defects": 0.0085, "by_their_mass_alone": 0.0041, "by_their_bonds_alone": 0.0044, "in_the_pure_crystal": 1.9}, "1 THz": {"by_the_defects": 0.16, "by_their_mass_alone": 0.078, "by_their_bonds_alone": 0.083, "in_the_pure_crystal": 5.0}, "1.5 THz": {"by_the_defects": 2.4, "by_their_mass_alone": 0.61, "by_their_bonds_alone": 1.9, "in_the_pure_crystal": 11}, "2 THz": {"by_the_defects": 30, "by_their_mass_alone": 4.0, "by_their_bonds_alone": 27, "in_the_pure_crystal": 44}, "3 THz": {"by_the_defects": 59, "by_their_mass_alone": 22, "by_their_bonds_alone": 42, "in_the_pure_crystal": 70}, "4 THz": {"by_the_defects": 4.2, "by_their_mass_alone": 3.2, "by_their_bonds_alone": 11, "in_the_pure_crystal": 130}}}, "lowest_resonance": {"frequency_THz": 3.2}, "the_guest's_neighbours": [{"to": "4 As", "distance_Å": 2.39, "stretching_constant_eV_per_Å2": 4.7}], "Ga's_neighbours_in_the_pure_crystal": [{"to": "4 As", "distance_Å": 2.46, "stretching_constant_eV_per_Å2": 5.9}], "principal_stiffnesses_against_moving_that_atom_alone_eV_per_Å2": {"P": [10.5, 10.5, 10.5], "Ga in the pure crystal": [9.3, 9.3, 9.3]}}}, "structure": {"host": {"cell_in_Å": {"r²SCAN": {"a": 5.672}, "HSE06": {"a": 5.667}, "PBEsol": {"a": 5.683}}, "sites_in_r²SCAN": [["Ga", "4a", 0.0, 0.0, 0.0], ["As", "4c", 0.25, 0.25, 0.25]], "starting_structure": "a measured one from the Crystallography Open Database"}, "the_guest's_place_in_r²SCAN_as_fractions_of_the_cell": [0.0, 0.0, 0.0], "nearby_atoms_in_r²SCAN_in_Å_from_the_guest_with_x_along_a_and_y_in_the_plane_of_a_and_b": [["P", 0.0, 0.0, 0.0], ["As", 1.38, 1.38, 1.37], ["As", -1.38, -1.38, 1.38], ["As", -1.37, 1.38, -1.38], ["As", 1.38, -1.37, -1.38], ["Ga", 2.85, 2.85, -0.07], ["Ga", -2.85, -2.85, -0.06], ["Ga", -2.84, -0.06, -2.85], ["Ga", 0.07, 2.85, -2.85], ["Ga", 2.85, -0.06, 2.84], ["Ga", 0.06, -2.85, 2.85], ["Ga", 2.85, -2.84, 0.06], ["Ga", -0.06, -2.84, -2.85], ["Ga", 2.85, 0.07, -2.85], ["Ga", -2.84, 2.85, 0.06], ["Ga", -2.85, 0.06, 2.85], ["Ga", -0.06, 2.85, 2.84]]}, "notes": {"on all the methods": ["These values are for this defect alone, spread at random, with no clusters or precipitates. The higher concentrations may be far more than the crystal can dissolve.", "A charged defect comes with free carriers or with other defects that balance its charge, and their own scattering is left out, as is any heat that carriers conduct. For a shallow dopant, the free carriers can scatter more than the dopant does.", "The charge's pull on the ions is included only within the supercell. In 16 tests in r²SCAN, carrying it on to 11 Å by Coulomb's law typically raised the added resistivity by about 10% (from −4 to +21%), so it's probably a little low here, unless other charges screen that pull. The rates at the lowest frequencies typically rose by half, and at most nearly threefold, while some others fell. In 56 more tests it moved the lowest resonance by over 10% in about a tenth, and at most by a factor of two.", "Spin–orbit coupling is left out.", "In r²SCAN, the added resistivity at 1e20 per cm³ changes by 0.91% without the finest mesh of wavevectors, by relaxation times, and by 6.1% if the second neighbours' own force constants come from the strain alone.", "The pure crystal's own force constants and scattering rates were calculated once beforehand, in 113 core-hours, which the runs below leave out.", "VASP prints its BRMIX warning once in a charged cell's first, rough run, since that starts from neutral atoms' density. That one is harmless."]}, "run_times": ["r²SCAN relaxation in VASP, 2 runs (64 to 216 atoms): 310 to 547 s each on 32 vCPUs (AMD EPYC, Intel Xeon).", "r²SCAN relaxation in VASP (64 atoms): 56 s on 16 vCPUs (AMD EPYC).", "r²SCAN force constants in VASP (64 atoms): 828 s on 16 vCPUs (Intel Xeon).", "the change in the force constants, and the supercell's stability, 4 runs: 2 s each on 4 vCPUs (AMD EPYC).", "r²SCAN force constants in VASP, 2 runs (216 atoms): 1,262 to 1,600 s each on 32 vCPUs (AMD EPYC).", "the T-matrix, and the Boltzmann equation in phono3py, 3 runs: 330 to 435 s each on 16 vCPUs (AMD EPYC, Intel Xeon).", "the scattering's phase shifts, for any resonances, 3 runs: 59 to 84 s each on 16 vCPUs (AMD EPYC, Intel Xeon).", "HSE06 relaxation in VASP (64 atoms): 352 s on 16 vCPUs (Intel Xeon).", "HSE06 force constants in VASP (64 atoms): 1,095 s on 16 vCPUs (AMD EPYC).", "PBEsol relaxation in VASP (64 atoms): 58 s on 16 vCPUs (Intel Xeon).", "PBEsol force constants in VASP (64 atoms): 189 s on 16 vCPUs (AMD EPYC)."]}